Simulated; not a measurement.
{"formula": "Fe3O4", "space_group": "P2/m", "property": "electric field gradients and quadrupole couplings", "method": {"name": "r²SCAN+U (U = 2.5 eV on Fe)", "program": "dft", "known_error": "In our tests on 74 crystals, none a known magnet or with a U, 83 quadrupole couplings lay typically 10% from the measured ones, but small ones can be far off, and in four salts with nearly degenerate d orbitals Fe's Mössbauer splittings were mostly 1.6 to 3 times too large."}, "notes": ["The gradients are for atoms at rest. Vzz is the tensor's principal value of largest size. A coupling is the size of eQVzz/h, for the isotope's tabulated quadrupole moment Q (Stone, IAEA, INDC(NDS)-0833, 2021). A site's number counts its element's sites in the structure's order.", "The gradients are those of the magnetic state, whose order, uneven filling of the orbitals or slight distortion can give a site a gradient or an asymmetry that the structure's symmetry forbids. Where it makes a site's atoms differ, the largest is given. An NQR line leaves out the hyperfine field of that order, which would split it.", "The remaining notes are on the crystal's structure and ground state.", "A real form can lie above another if it is made at high pressure or temperature. DFT can also misrank two forms, as r²SCAN puts rutile above anatase, and hcp Co above bcc.", "In our tests on oxides, the gap in r²SCAN with a U missed measured ones by 0.5 eV on average, and was about as often too wide as too narrow.", "r²SCAN+U can choose the wrong magnetic order, or give one to a crystal that really has none."], "caution": "Some of these results are doubtful; see the notes after them.", "values": {"sites": {"Fe1": {"Vzz_1e21_V_per_m2": 4.72, "asymmetry": 0.09}, "Fe2": {"Vzz_1e21_V_per_m2": -14.7, "asymmetry": 0.97}, "Fe3": {"Vzz_1e21_V_per_m2": 3.16, "asymmetry": 0.29}, "Fe4": {"Vzz_1e21_V_per_m2": 13.9, "asymmetry": 0.24}, "Fe5": {"Vzz_1e21_V_per_m2": 1.05, "asymmetry": 0.91}, "Fe6": {"Vzz_1e21_V_per_m2": 18.9, "asymmetry": 0.03}, "Fe7": {"Vzz_1e21_V_per_m2": -1.67, "asymmetry": 0.59}, "O1": {"Vzz_1e21_V_per_m2": 2.91, "asymmetry": 0.07, "Vzz_axis": "towards a neighbouring Fe", "isotope": "17O", "quadrupole_coupling_size_MHz": 1.8, "highest_NQR_line_MHz": 0.54}, "O2": {"Vzz_1e21_V_per_m2": 3.1, "asymmetry": 0.59, "Vzz_axis": "towards a neighbouring Fe", "isotope": "17O", "quadrupole_coupling_size_MHz": 1.92, "highest_NQR_line_MHz": 0.544}, "O3": {"Vzz_1e21_V_per_m2": 1.99, "asymmetry": 0.09, "Vzz_axis": "towards a neighbouring Fe", "isotope": "17O", "quadrupole_coupling_size_MHz": 1.23, "highest_NQR_line_MHz": 0.369}, "O4": {"Vzz_1e21_V_per_m2": 2.13, "asymmetry": 0.5, "Vzz_axis": "towards a neighbouring Fe", "isotope": "17O", "quadrupole_coupling_size_MHz": 1.32, "highest_NQR_line_MHz": 0.378}, "O5": {"Vzz_1e21_V_per_m2": 3.39, "asymmetry": 0.44, "Vzz_axis": "towards a neighbouring Fe", "isotope": "17O", "quadrupole_coupling_size_MHz": 2.1, "highest_NQR_line_MHz": 0.608}, "O6": {"Vzz_1e21_V_per_m2": 2.18, "asymmetry": 0.99, "isotope": "17O", "quadrupole_coupling_size_MHz": 1.35, "highest_NQR_line_MHz": 0.358}}}, "structure": {"cell": {"a": 5.938, "b": 5.974, "c": 8.565, "beta": 90.14}, "sites": [["Fe", "1a", 0, 0, 0], ["Fe", "1d", 0.5, 0, 0], ["Fe", "1f", 0, 0.5, 0.5], ["Fe", "1h", 0.5, 0.5, 0.5], ["Fe", "2m", 0.2481, 0, 0.6217], ["Fe", "2n", 0.251, 0.5, 0.8782], ["Fe", "4o", 0.2508, 0.251, 0.2511], ["O", "2m", 0.007, 0, 0.2424], ["O", "2m", 0.4846, 0, 0.2568], ["O", "2n", 0.018, 0.5, 0.2669], ["O", "2n", 0.4789, 0.5, 0.2619], ["O", "4o", 0.2385, 0.2542, 0.4917], ["O", "4o", 0.2422, 0.2357, 0.0207]], "relaxed_in": "r²SCAN+U (U = 2.5 eV on Fe)", "starting_structure": "a calculated one from the Materials Project"}, "ground_state": {"method": "r²SCAN+U", "program": "dft", "energy_above_hull_meV_per_atom": 9, "magnetic_order": "ferrimagnetic"}, "notes_on_the_results": {"notes": ["By Löwdin's projections, O1's p orbital along the axis of Vzz holds 1.70 electrons, and the two across it 1.77 each on average; O2's p orbital along the axis of Vzz holds 1.69 electrons, and the two across it 1.77 each on average; O5's p orbital along the axis of Vzz holds 1.69 electrons, and the two across it 1.77 each on average. These counts move charge from anions to cations, so they compare only between sites with like neighbours, and to about 0.03 electron. In our tests an imbalance of under 0.2 electron followed the gradient poorly.", "Where the asymmetry is near 1, Vzz's sign and axis say little.", "The remaining notes are on the crystal's structure and ground state.", "The crystal lies 9 meV per atom above another structure of this formula, one from the Materials Project in space group Imma.", "The electrons with a U may settle in several states, and this is the lowest that a search found in this cell."]}, "run_times": {"this_property": ["r²SCAN+U single point with electric field gradients (28 atoms, 140 k-points, spin-polarised): 91 s on 16 vCPUs (AMD EPYC).", "r²SCAN+U single point (28 atoms, 140 k-points, spin-polarised): 85 s on 16 vCPUs (AMD EPYC).", "Together these used 47 vCPU-minutes."]}}